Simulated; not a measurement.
{"formula": "CaAgCu2Cl6", "space_group": "P-1", "property": "magnetic ground state among collinear orders", "method": {"name": "r²SCAN+U (U = 3 eV on Cu)", "program": "dft", "known_error": "It can choose the wrong order, or give one to a crystal that really has none, and on three antiferromagnets of divalent Cu in our tests, r²SCAN with a U made the strongest coupling 1.3 to 1.9 times the measured one. Its competing phases and elements may have used any of our builds. Put on one zero, their energies agreed within 0.13 meV per atom in nine of ten, but about one magnetic run in fifty ended in another state."}, "notes": ["The moments are spins alone, and a site's is that within a sphere whose radius is about 0.4 of its atom's shortest bond.", "A label such as Cu2 counts that element's sites, in the structure's order.", "In our tests on five chlorides and bromides, the gap in r²SCAN with a U was up to 1.5 eV too narrow.", "Where Cu is beyond divalent, the gap and the moments can be false: r²SCAN with a U gave both to LaCuO₃, whose films are paramagnetic metals (Wang et al., arXiv:2504.07369, 2025)."], "caution": "Some of these results are doubtful; see the notes after them.", "structure": {"cell": {"a": 6.711, "b": 8.422, "c": 8.66, "alpha": 85.95, "beta": 79.78, "gamma": 82.96}, "sites": [["Ag", "2i", 0.2432, 0.2126, 0.2748], ["Ca", "2i", 0.2535, 0.6028, 0.8999], ["Cu", "2i", 0.224, 0.108, 0.7519], ["Cu", "2i", 0.2983, 0.7406, 0.3964], ["Cl", "2i", 0.0897, 0.9337, 0.294], ["Cl", "2i", 0.113, 0.6424, 0.6215], ["Cl", "2i", 0.1354, 0.2981, 0.9619], ["Cl", "2i", 0.362, 0.544, 0.1976], ["Cl", "2i", 0.3893, 0.2491, 0.5507], ["Cl", "2i", 0.3952, 0.8924, 0.8626]], "relaxed_in": "r²SCAN+U (U = 3 eV on Cu)", "starting_structure": "a calculated one from the Alexandria database"}, "values": {"magnetic_order": "antiferromagnetic", "kind_of_order_is_decided_in_this_method": false, "net_moment_μB_per_formula_unit": 0.0, "site_moments_μB": {"Ag": [0.04, -0.04], "Cu2": [0.33, -0.33], "Cu1": [0.22, -0.22], "Cl2": [0.03, -0.03], "Cl5": [0.07, -0.07]}, "list_of_orders": [{"order": "the ground state's order (spins opposed in all of the Cu1–Cu2 pairs at 3.98 Å, none at 4.44 Å, all of the Cu2–Cu2 pairs at 5.00 Å and none of the Cu1–Cu1 pairs at 5.14 Å)", "energy_meV_per_magnetic_atom": -1.1}, {"order": "spins opposed in all of the Cu1–Cu2 pairs at 3.98 Å, none at 4.44 Å, none of the Cu2–Cu2 pairs at 5.00 Å and all of the Cu1–Cu1 pairs at 5.14 Å", "energy_meV_per_magnetic_atom": -1.1}, {"order": "spins opposed in all of the Cu1–Cu2 pairs at 3.98 Å, all at 4.44 Å, none of the Cu2–Cu2 pairs at 5.00 Å and all of the Cu1–Cu1 pairs at 5.14 Å", "energy_meV_per_magnetic_atom": -1.0}, {"order": "parallel spins", "energy_meV_per_magnetic_atom": 0}]}, "ground_state": {"method": "r²SCAN+U", "program": "dft", "energy_above_hull_meV_per_atom": 29}, "notes_on_the_results": {"notes": ["By their coarse meshes of k-points, the list's energies can be several meV off.", "The crystal's relaxation began in space group C2/c with 20 atoms in the primitive cell, and didn't keep that symmetry.", "The magnetic order is undecided, since the lowest states are too close to rank with confidence. One of them has a net moment of 1.0 μB per formula unit, and the values are for another. Spins are parallel out to 3.59 Å, and opposed in all of the Cu1–Cu2 pairs at 3.98 Å and in none at 4.44 Å.", "This is the lowest state found from 34 collinear starts. The list's distances and energies, per Cu, are from rougher runs with fewer k-points, on the structure relaxed from parallel spins. With the full k-points, and relaxed only where that promised a gain, this state lies 0.9 meV per Cu below parallel spins. Relaxing this order promised next to no gain, so its structure is the one to which the parallel start relaxed. The gap depends on the order: in r²SCAN+U and on the same k-points, another state, with a net moment of 1.0 μB per formula unit, has a gap that is 0.22 eV narrower. The list leaves out further states, from −1.0 up.", "The electrons with a U may settle in several states, and this is the lowest that a search found in this cell. A run that starts from free atoms' orbitals, with high parallel spins, ends instead in a metal. That lies 2 meV per atom above the lowest state that a search of the orbitals finds, with both on a starting guess that a learned potential had relaxed and DFT hadn't."]}}